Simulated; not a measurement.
{"formula": "RhAuBi2", "space_group": "P-3m1", "property": "optical response and colour of a metal", "method": {"name": "r²SCAN", "program": "dft", "known_error": "In our tests on 21 metals, its reflectance near 633 nm missed the measured one by 4 percentage points in the median, but by 19 to 28 in copper, TiN and AuAl₂, and in an earlier test by 38 in VN."}, "notes": ["The spectrum is that of independent particles, without local fields or spin–orbit coupling. The free electrons' damping isn't calculated, but taken as 0.1 eV. The transitions between bands are smeared by 0.1 eV, and their lifetimes, which would smooth peaks and dips, are left out.", "A reflectance is a flat surface's at normal incidence, and the colour is that of its mirror reflection in daylight. They and ε are means over polarisations. The film is free-standing and has that mean ε, and the sunlight is AM1.5G. The sphere is far smaller than the wavelength, and a value for a range is a mean over photon energy.", "r²SCAN puts the filled d bands of Au too high, so any transitions from them begin too low, in a true metal by some tenths of an eV.", "The lowest plasmon is taken as the first energy at which ε₁ rises through zero with an ε₂ under 2, or under 5 if that zero is sharp. The strongest peak of energy loss can lie far higher. Over 8 eV ε₁ often grazes zero, so the plasmon can be many eV wide, and another zero could have counted. Its energy hasn't been tested against measurement."], "values": {"unscreened_plasma_energy_of_free_electrons_eV": 5.93, "least_unscreened_plasma_energy_over_polarisations_eV": 4.7, "polarisation_of_plasmon_and_onset": "across c", "lowest_plasmon_eV": 12.63, "interband_onset_eV": null, "reflectance_percent": {"450 nm": 59, "550 nm": 64, "633 nm": 64, "650 nm": 64}, "permittivity_at_633_nm": {"ε1": -8.4, "ε2": 26}, "interband_ε2": {"0.5 eV": 44, "0.75 eV": 40, "1 eV": 37, "1.25 eV": 30, "1.5 eV": 33, "2 eV": 25, "3 eV": 13, "5 eV": 6.4}, "plasmonic_quality_−ε1/ε2_at_633_nm": 0.32, "colour_CIELAB": {"L*": 84, "a*": -1, "b*": 4, "C*": 4}, "sunlight_absorbed_by_an_opaque_piece_percent": 34, "daylight_through_a_10_nm_film_percent": 19, "width_of_hyperbolic_range_eV": 0.0, "absorption_of_a_small_sphere_in_water_um2_per_um3": {"400 to 700 nm": 14, "700 to 1350 nm": 4.3}, "mean_interband_ε2_from_800_to_2500_nm": 36}, "structure": {"cell": {"a": 4.4, "c": 5.595}, "sites": [["Rh", "1a", 0, 0, 0], ["Au", "1b", 0, 0, 0.5], ["Bi", "2d", "1/3", "2/3", 0.2161]], "relaxed_in": "r²SCAN", "starting_structure": "a calculated one from the Open Quantum Materials Database"}, "ground_state": {"method": "r²SCAN", "program": "dft", "energy_above_hull_meV_per_atom": 54, "magnetic_order": "none"}, "notes_on_the_results": {"notes": ["The free electrons' plasma energy is 5.93 eV (6.5 across c and 4.7 along c). The plasmon is given for light polarised across c, where the crystal conducts best. With the transitions between bands, the lowest plasmon lies at 12.63 eV, where that polarisation's ε₁ rises through zero and ε₂, with the free electrons' part, is 1.5.", "For light polarised across c, the ε₂ of the transitions between bands is already over 1 at 0.3 eV, the lowest energy that is looked at, so no onset is given. A clear window, in which it stays under 1 just above the plasmon, is looked for only where the plasmon lies under 5 eV.", "At 633 nm, depending on the polarisation, it reflects 67% across c and 59% along c, a contrast of 8 points.", "The absorption of a small sphere of it in water has no strong, clear peak between 0.5 and 5 eV, but rises to 86 μm² per μm³ by 5 eV. The sphere's plasmon needs ε₁ near −3.5 and a small ε₂.", "From 1.25 eV to 1.49 eV, ε₁ is negative for one polarisation and positive for another, and that is the widest of several such stretches. But to count as hyperbolic it has to be larger in size than ε₂ in both, and no such range is 0.05 eV wide. Within that stretch it comes nearest at 1.40 eV, where ε is −9.0 + 37i across c and 1.7 + 28i along c."]}, "run_times": {"this_property": ["r²SCAN single point with independent-particle optics (4 atoms, 800 k-points, 66 bands, k·p interpolation between the k-points): 40 s on 4 vCPUs (AMD EPYC)."]}}